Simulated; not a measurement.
{"formula": "OsB2", "space_group": "Pmmn", "property": "optical response and colour of a metal", "method": {"name": "r²SCAN", "program": "our DFT code", "known_error": "In our tests on 21 metals, its reflectance near 633 nm missed the measured one by 4 percentage points in the median, but by 19 to 28 in copper, TiN and AuAl₂, and in an earlier test by 38 in VN."}, "notes": ["The spectrum is that of independent particles, without local fields or spin–orbit coupling. The free electrons' damping isn't calculated, but taken as 0.1 eV. The transitions between bands are smeared by 0.1 eV, and their lifetimes, which would smooth peaks and dips, are left out.", "A reflectance is a flat surface's at normal incidence, and the colour is that of its mirror reflection in daylight. They and ε are means over polarisations. The film is free-standing and has that mean ε, and the sunlight is AM1.5G. The sphere is far smaller than the wavelength, and a value for a range is a mean over photon energy.", "The lowest plasmon is taken as the first energy at which ε₁ rises through zero with an ε₂ under 2, or under 5 if that zero is sharp."], "caution": "The crystal's structure or ground state is in some doubt; see the notes after the results.", "values": {"unscreened_plasma_energy_of_free_electrons_eV": 4.66, "least_unscreened_plasma_energy_over_polarisations_eV": 4.3, "polarisation_of_plasmon_and_onset": "along b", "lowest_plasmon_eV": null, "interband_onset_eV": null, "reflectance_percent": {"450 nm": 46, "550 nm": 56, "633 nm": 52, "650 nm": 51}, "permittivity_at_633_nm": {"ε1": 9.9, "ε2": 26}, "interband_ε2": {"0.5 eV": 7.2, "0.75 eV": 9.7, "1 eV": 11, "1.25 eV": 15, "1.5 eV": 21, "2 eV": 26, "3 eV": 7.3, "5 eV": 14}, "colour_CIELAB": {"L*": 79, "a*": -7, "b*": 9, "C*": 12}, "sunlight_absorbed_by_an_opaque_piece_percent": 49, "daylight_through_a_10_nm_film_percent": 18, "width_of_hyperbolic_range_eV": 0.0, "absorption_of_a_small_sphere_in_water_um2_per_um3": {"400 to 700 nm": 17, "700 to 1350 nm": 4.9}, "mean_interband_ε2_from_800_to_2500_nm": 13}, "structure": {"origin_choice": 2, "cell": {"a": 2.876, "b": 4.683, "c": 4.075}, "sites": [["Os", "2a", 0.25, 0.25, 0.1561], ["B", "4e", 0.25, 0.0557, 0.6388]], "relaxed_in": "r²SCAN", "starting_structure": "a measured one from the Crystallography Open Database"}, "ground_state": {"method": "r²SCAN", "program": "our DFT code", "energy_above_hull_meV_per_atom": 0, "magnetic_order": "none"}, "notes_on_the_results": {"notes": ["The free electrons' plasma energy is 4.66 eV (4.3 along a, 5.1 along b and 4.5 along c). The plasmon is given for light polarised along b, where the crystal conducts best. That polarisation's ε₁ first rises through zero at 1.27 eV, but with an ε₂ of 16 that is too damped to count as a plasmon. That polarisation has no plasmon up to 24 eV.", "Up to 8 eV, the mean ε₂ of the transitions between bands has local peaks of 26 at 2.1 eV and 14 at 4.8 eV. For light polarised along b, the ε₂ of the transitions between bands is already over 1 at 0.3 eV, the lowest energy that is looked at, so no onset is given.", "At 633 nm, by axis, ε is 10 + 28i along a, 7.3 + 13i along b and 12 + 36i along c. Depending on the polarisation, it reflects 55% along a, 42% along b and 59% along c, a contrast of 18 points by the unrounded values.", "Between 0.5 and 5 eV, a small sphere of it in water absorbs with its most prominent peak at 2.92 eV, where its cross-section for each volume is 31 μm² per μm³ and ε is −0.93 + 6.7i for the polarisation that absorbs most. The sphere's plasmon needs ε₁ near −3.5 and a small ε₂.", "From 4.99 eV to 7.80 eV, ε₁ is negative for one polarisation and positive for another, and that is the widest of several such stretches. But to count as hyperbolic it has to be larger in size than ε₂ in both, and no such range is 0.05 eV wide. Within that stretch it comes nearest at 6.04 eV, where ε is 2.2 + 8.8i along a, −0.62 + 13i along b and −2.6 + 11i along c.", "The remaining notes are on the crystal's structure and ground state.", "Only estimates put some other structures of this formula higher, so one may still be lower. They rest partly on a stored DFT result in VASP's r²SCAN, shifted by a fit to the scale of our DFT code's r²SCAN, and partly on a structure that a learned potential relaxed, and DFT didn't."]}, "run_times": {"this_property": ["Our DFT code, r²SCAN single point with independent-particle optics (6 atoms, 1,056 k-points, 30 empty bands): 14 min on 4 vCPUs (AMD EPYC)."]}}